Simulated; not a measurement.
{"material": "amorphous SiO₂/largely crystalline HfO₂ with an oxide layer of Ti, at 10.9×10¹⁴ cations/cm²", "family": "thinner and thicker dipole layers between amorphous silica and largely crystalline hafnia", "design": {"dopant": "Ti", "codopant": null, "share": 50, "cations": 12}, "added_cations_1e14_per_cm2": {"Ti": 10.88}, "method": "Learned potentials made this structure. NEP89 quenched the two films, and PET-MAD relaxed them, and then, with every mass set to 25 u, melted the middle of the stack at 5000 K, held it at 3200 K for 4.5 ps, cooled it to 1400 K in 9 ps and then to 100 K, and relaxed it. r²SCAN at 500 eV (PAW, Γ point, dipole correction) then relaxed it for up to 12 steps, towards 0.12 eV/Å. Atoms tagged 0 stayed where the potentials put them, and those tagged 2 moved as one body. The undoped stacks' and crystalline oxides' values were calculated beforehand in the DFT code, with the same PAW files. A threshold shift is the vacuum step of a blank, which is the same stack with a layer of HfO₂, less this stack's. The blank's layer has as many cations as this one. What HSE06 adds to the blank is taken from a blank with eight. No cell was tested for whether bonds still join the silica to the hafnia.", "check_against_measurements": "At this dose the method failed its check. With La, Al and Y, mean shifts from the blank were 0.37 V off, where predicting no shift gives 0.29, though the three came out in the measured order. From the stack with no layer, which wasn't the check's zero, they were 0.20 V off. The measured values were interpolated or scaled from other doses, and the other elements and quantities are unchecked at this one. Measured with Ti alone, in other stacks: about +0.25 V for 1 nm of its oxide (Maeng et al., Applied Physics Letters 96, 082905, 2010).", "limits": "There is no silicon channel, gate metal or fixed charge, and the layer was put at the interface by hand. The potentials have no explicit long-range electrostatics. PET-MAD's energies favour large dipoles more than r²SCAN's do, so it probably exaggerates differences between layers. The slab's free faces can set its gap. The melt's height is fixed by an assumed volume for each oxide, which the added thickness mostly repeats.", "note": "This is one small glass. Its step scatters from glass to glass by 0.6 to 1.2 V, depending on the layer, so only the mean of many is a prediction. A state's shares are as the DFT code divides it among the atoms, and another division would give other shares.", "zero_of_the_shifts": "The blank only adds HfO₂ to HfO₂, which should shift nothing, yet its vacuum step lies 0.41 ± 0.05 V from that of the stack with no layer, for an unknown cause. So the zero of these shifts is unsure by about that much, and those from the blank were mostly more negative than the measured ones. This layer's mean shift is negative from the blank and positive from the stack with no layer, so the calculation doesn't show which way it moves a threshold.", "threshold_shift_of_all_cells_V": {"mean": -0.198, "standard_error": 0.073, "cells": 126, "mean_from_the_stack_with_no_layer": 0.211}, "r2SCAN": {"vacuum_step_hafnia_less_silica_eV": -1.808, "slab_gap_eV": 3.017, "highest_filled_state_shares": {"Si": 0.01, "O": 0.92, "Hf": 0.03, "Ti": 0.04}, "lowest_empty_state_shares": {"Si": 0.02, "O": 0.2, "Hf": 0.0, "Ti": 0.77}, "threshold_shift_V": 0.354, "largest_force_left_eV_per_angstrom": 0.067, "dopants": {"Ti": {"effective_coordination_number": 4.26, "oxygen_bond_angstrom": 1.858, "share_of_its_oxygens_on_Si": 0.51, "share_of_its_oxygens_on_Hf": 0.28}}, "Si_O_Si_bridges": 37, "oxygens_on_one_Si": 22, "O_O_bonds": 0}, "structure_from_the_learned_potentials": {"cell_angstrom": [10.5, 10.5, 30.0], "elements": "Si O O O O Si O Si O O O O O O O O Si O O O O Si Si O Si Si Si Si O O O O O O O O O Si O O O Si Si O O O Si O Si Si Si Si O O Si O O O O O O O Si Si O O Si Si O Si O O O O O O O Hf O O O O O O Hf Hf Hf Hf Hf Hf Hf O O Hf Hf Hf Hf Hf Hf Hf Hf Hf Hf O O O O O Hf O O O Hf O O Hf O O O O O O O O O O O O O Hf O O Hf O O O O O Hf O O O O O Ti Ti O O O Ti O Ti O O O Ti O Ti O O Ti O Ti O O Ti O O Ti O O O Ti O O O O O Ti O", "tags": "000001100110010111111111100010001000000110111110011101001001010011111110221112121112121112222121111112212212211121221112221222122211222211122112111111111111111111111111111111111111", "positions_angstrom": [[9.438, 1.567, 7.295], [3.667, 6.087, 7.454], [10.252, 8.343, 5.674], [7.912, 2.169, 7.448], [0.241, 3.894, 8.576], [1.474, 6.704, 11.408], [6.46, 10.162, 13.019], [0.986, 3.529, 7.202], [6.335, 0.138, 7.209], [6.777, 3.5, 10.607], [3.827, 10.407, 12.954], [3.45, 8.221, 8.977], [4.907, 9.695, 5.317], [1.509, 2.416, 10.559], [9.073, 8.654, 8.174], [1.459, 3.808, 15.416], [0.274, 5.721, 13.856], [6.787, 5.858, 15.487], [1.052, 5.502, 10.351], [9.436, 3.358, 16.433], [2.945, 5.966, 11.695], [6.248, 6.923, 10.516], [7.648, 9.854, 14.057], [7.504, 4.064, 13.089], [10.148, 4.96, 9.645], [6.342, 1.71, 7.564], [2.511, 9.424, 8.387], [1.383, 8.343, 5.878], [7.447, 1.49, 17.755], [2.467, 2.821, 7.325], [5.47, 8.047, 7.258], [5.261, 2.635, 6.748], [4.096, 3.454, 10.402], [9.355, 0.16, 6.514], [1.267, 4.969, 6.528], [10.402, 2.577, 6.439], [9.43, 6.233, 8.914], [3.481, 10.419, 5.729], [10.253, 1.352, 8.689], [1.901, 10.484, 9.418], [5.3, 6.309, 9.348], [2.72, 5.62, 6.208], [5.225, 0.738, 13.119], [9.22, 4.32, 10.82], [5.764, 1.762, 9.093], [5.205, 7.535, 11.591], [1.763, 3.253, 13.945], [7.583, 8.795, 5.929], [6.082, 9.27, 6.394], [5.493, 2.552, 10.473], [4.235, 6.656, 12.552], [8.803, 7.696, 9.412], [2.229, 6.995, 5.444], [0.054, 0.285, 11.141], [9.071, 9.065, 6.585], [2.196, 9.582, 5.159], [0.96, 4.419, 13.062], [1.453, 8.596, 7.484], [3.56, 4.339, 5.541], [7.213, 7.907, 9.684], [3.37, 10.364, 7.369], [9.457, 8.209, 10.786], [4.518, 7.212, 8.266], [3.714, 2.834, 6.228], [0.02, 0.884, 16.005], [7.262, 5.939, 11.257], [0.602, 0.071, 17.287], [7.72, 4.415, 11.533], [0.155, 5.615, 17.689], [0.803, 1.07, 9.919], [5.268, 1.48, 14.536], [3.457, 1.497, 5.298], [0.314, 9.727, 22.815], [3.818, 1.953, 23.023], [7.281, 6.095, 19.001], [9.348, 2.175, 13.855], [6.914, 1.044, 20.185], [7.317, 0.481, 24.403], [5.668, 3.426, 21.15], [7.313, 9.727, 22.816], [7.407, 8.394, 14.737], [5.857, 5.954, 21.005], [1.964, 3.124, 21.167], [5.565, 6.888, 24.834], [7.474, 4.751, 20.68], [3.816, 0.479, 24.402], [5.722, 2.336, 19.252], [7.449, 9.79, 20.788], [2.202, 7.252, 19.365], [2.065, 8.318, 23.299], [9.066, 3.071, 23.319], [9.064, 4.445, 24.788], [2.067, 1.631, 24.839], [8.92, 7.276, 19.15], [5.566, 8.318, 23.299], [0.238, 9.758, 20.567], [8.794, 1.851, 19.29], [2.372, 2.072, 19.324], [5.61, 7.261, 19.34], [4.052, 4.953, 20.769], [3.644, 9.836, 20.704], [7.315, 5.737, 24.413], [3.815, 5.738, 24.413], [5.546, 8.905, 21.069], [9.065, 6.886, 24.834], [5.564, 9.692, 24.766], [5.143, 2.772, 17.345], [2.063, 4.445, 24.788], [5.567, 3.07, 23.32], [1.993, 0.701, 17.822], [7.639, 0.409, 15.284], [4.172, 1.01, 19.782], [0.315, 5.737, 24.412], [3.863, 6.98, 20.444], [3.814, 4.478, 22.834], [0.316, 0.481, 24.402], [1.834, 0.481, 20.564], [5.675, 7.903, 17.162], [9.351, 5.739, 20.47], [0.314, 4.479, 22.832], [5.565, 4.446, 24.787], [7.316, 4.479, 22.833], [1.996, 8.56, 21.134], [0.316, 1.956, 23.023], [9.068, 9.69, 24.767], [2.064, 6.887, 24.832], [3.761, 8.86, 18.886], [3.816, 7.201, 23.017], [0.314, 7.2, 23.015], [9.066, 8.316, 23.299], [9.068, 8.45, 21.118], [9.047, 3.235, 21.18], [2.067, 3.07, 23.319], [9.066, 1.63, 24.841], [7.315, 7.2, 23.016], [7.318, 1.955, 23.024], [1.892, 5.491, 20.219], [9.193, 0.523, 20.851], [0.306, 4.287, 20.686], [5.568, 1.63, 24.841], [2.067, 9.692, 24.767], [0.339, 8.12, 19.212], [7.343, 8.6, 19.189], [3.811, 9.726, 22.814], [0.01, 9.17, 11.918], [0.499, 3.944, 17.073], [8.905, 7.444, 17.076], [2.276, 3.526, 17.741], [3.45, 7.608, 13.56], [4.303, 9.236, 17.081], [9.381, 5.246, 14.44], [2.576, 3.765, 11.272], [2.298, 7.104, 17.39], [10.09, 0.214, 18.594], [4.566, 5.633, 18.487], [2.829, 9.283, 13.899], [7.455, 3.47, 19.191], [6.412, 1.468, 16.183], [1.396, 1.699, 13.788], [4.357, 4.614, 15.664], [0.635, 7.244, 16.691], [3.093, 3.303, 12.937], [8.628, 3.564, 14.734], [1.04, 9.604, 13.548], [3.936, 3.448, 19.417], [10.405, 0.748, 14.228], [0.958, 6.617, 15.025], [3.255, 9.418, 15.623], [5.822, 4.615, 14.626], [5.061, 5.434, 13.144], [5.261, 0.153, 17.047], [9.124, 9.878, 13.338], [7.262, 7.411, 16.212], [0.324, 6.752, 12.583], [5.336, 1.624, 11.763], [1.561, 8.275, 11.132], [0.632, 9.068, 16.699], [6.926, 3.222, 15.416], [4.001, 4.212, 17.425], [0.138, 2.996, 19.028]]}, "structure_after_r2SCAN": {"cell_angstrom": [10.5, 10.5, 30.0], "elements": "Si O O O O Si O Si O O O O O O O O Si O O O O Si Si O Si Si Si Si O O O O O O O O O Si O O O Si Si O O O Si O Si Si Si Si O O Si O O O O O O O Si Si O O Si Si O Si O O O O O O O Hf O O O O O O Hf Hf Hf Hf Hf Hf Hf O O Hf Hf Hf Hf Hf Hf Hf Hf Hf Hf O O O O O Hf O O O Hf O O Hf O O O O O O O O O O O O O Hf O O Hf O O O O O Hf O O O O O Ti Ti O O O Ti O Ti O O O Ti O Ti O O Ti O Ti O O Ti O O Ti O O O Ti O O O O O Ti O", "tags": "000001100110010111111111100010001000000110111110011101001001010011111110221112121112121112222121111112212212211121221112221222122211222211122112111111111111111111111111111111111111", "positions_angstrom": [[9.438, 1.567, 7.295], [3.667, 6.087, 7.454], [10.252, 8.343, 5.674], [7.912, 2.169, 7.448], [0.241, 3.894, 8.576], [1.654, 6.605, 11.338], [6.824, 9.871, 12.812], [0.986, 3.529, 7.202], [6.335, 0.138, 7.209], [6.966, 3.352, 10.496], [4.172, 10.043, 12.774], [3.45, 8.221, 8.977], [4.907, 9.695, 5.317], [1.593, 2.397, 10.509], [9.073, 8.654, 8.174], [1.781, 3.573, 15.388], [0.432, 5.464, 13.712], [7.049, 5.415, 15.366], [1.149, 5.538, 10.217], [9.732, 3.189, 16.262], [3.088, 5.77, 11.615], [6.318, 6.853, 10.522], [7.947, 9.466, 13.897], [7.57, 3.813, 12.991], [10.21, 4.989, 9.629], [6.342, 1.71, 7.564], [2.511, 9.424, 8.387], [1.383, 8.343, 5.878], [7.898, 1.017, 17.542], [2.467, 2.821, 7.325], [5.47, 8.047, 7.258], [5.261, 2.635, 6.748], [4.282, 3.326, 10.452], [9.355, 0.16, 6.514], [1.267, 4.969, 6.528], [10.402, 2.577, 6.439], [9.43, 6.233, 8.914], [3.481, 10.419, 5.729], [10.253, 1.352, 8.689], [1.894, 10.461, 9.423], [5.36, 6.33, 9.321], [2.72, 5.62, 6.208], [5.551, 0.392, 12.992], [9.354, 4.325, 10.845], [5.784, 1.656, 9.085], [5.281, 7.401, 11.636], [2.015, 3.023, 13.912], [7.583, 8.795, 5.929], [6.082, 9.27, 6.394], [5.664, 2.417, 10.484], [4.347, 6.437, 12.543], [8.875, 7.7, 9.426], [2.229, 6.995, 5.444], [0.123, 0.297, 11.165], [9.071, 9.065, 6.585], [2.196, 9.582, 5.159], [1.184, 4.157, 12.999], [1.453, 8.596, 7.484], [3.56, 4.339, 5.541], [7.313, 7.894, 9.817], [3.37, 10.364, 7.369], [9.683, 8.167, 10.728], [4.518, 7.212, 8.266], [3.714, 2.834, 6.228], [0.355, 0.643, 16.011], [7.281, 5.795, 11.229], [0.968, -0.36, 17.14], [7.825, 4.299, 11.47], [0.489, 5.206, 17.757], [0.818, 1.075, 9.909], [5.583, 0.986, 14.477], [3.457, 1.497, 5.298], [0.691, 9.042, 22.637], [4.195, 1.268, 22.846], [7.651, 5.453, 18.855], [9.564, 1.893, 13.781], [7.289, 0.351, 19.917], [7.694, -0.205, 24.226], [6.027, 2.746, 21.001], [7.69, 9.041, 22.639], [7.682, 7.97, 14.49], [6.196, 5.299, 20.822], [2.322, 2.483, 20.989], [5.942, 6.202, 24.657], [7.828, 4.118, 20.539], [4.193, -0.206, 24.225], [6.087, 1.701, 19.079], [7.827, 9.121, 20.601], [2.57, 6.624, 19.171], [2.442, 7.633, 23.122], [9.442, 2.386, 23.142], [9.44, 3.76, 24.611], [2.443, 0.945, 24.661], [9.316, 6.586, 18.964], [5.942, 7.632, 23.122], [0.604, 9.135, 20.388], [9.158, 1.239, 19.17], [2.776, 1.47, 19.187], [5.982, 6.639, 19.151], [4.392, 4.336, 20.63], [4.005, 9.2, 20.538], [7.691, 5.052, 24.236], [4.191, 5.052, 24.236], [5.922, 8.246, 20.885], [9.441, 6.201, 24.657], [5.94, 9.006, 24.589], [5.512, 2.254, 17.194], [2.44, 3.76, 24.61], [5.943, 2.384, 23.142], [2.408, 0.142, 17.669], [7.988, -0.041, 15.159], [4.529, 0.416, 19.684], [0.692, 5.051, 24.235], [4.231, 6.366, 20.253], [4.19, 3.792, 22.657], [0.693, -0.205, 24.225], [2.208, -0.159, 20.395], [6.055, 7.452, 16.983], [9.705, 5.098, 20.359], [0.691, 3.793, 22.655], [5.942, 3.76, 24.61], [7.692, 3.794, 22.656], [2.353, 7.902, 20.94], [0.692, 1.27, 22.846], [9.445, 9.005, 24.59], [2.441, 6.201, 24.655], [4.119, 8.274, 18.718], [4.192, 6.516, 22.84], [0.691, 6.515, 22.838], [9.442, 7.631, 23.122], [9.461, 7.782, 20.931], [9.428, 2.57, 21.016], [2.444, 2.384, 23.142], [9.443, 0.944, 24.664], [7.692, 6.515, 22.839], [7.694, 1.27, 22.847], [2.27, 4.877, 20.094], [9.541, -0.136, 20.719], [0.665, 3.677, 20.522], [5.945, 0.945, 24.664], [2.443, 9.007, 24.59], [0.711, 7.572, 18.955], [7.747, 7.939, 19.009], [4.187, 9.04, 22.637], [0.26, 9.124, 11.838], [0.805, 3.539, 17.032], [9.226, 6.931, 16.883], [2.59, 2.957, 17.636], [3.503, 7.326, 13.562], [4.703, 8.818, 16.97], [9.489, 5.005, 14.148], [2.747, 3.628, 11.279], [2.618, 6.664, 17.181], [10.501, -0.318, 18.477], [4.862, 5.115, 18.238], [3.102, 9.08, 13.826], [7.795, 2.852, 19.072], [6.768, 1.053, 16.054], [1.626, 1.478, 13.767], [4.625, 4.035, 15.493], [0.926, 6.882, 16.615], [3.33, 3.084, 12.904], [8.854, 3.308, 14.628], [1.328, 9.48, 13.48], [4.324, 2.879, 19.244], [10.649, 0.506, 14.22], [1.113, 6.202, 14.968], [3.694, 9.17, 15.511], [6.068, 4.235, 14.434], [5.186, 5.226, 13.125], [5.689, -0.286, 17.094], [9.45, 9.564, 13.265], [7.6, 6.993, 15.997], [0.537, 6.562, 12.523], [5.618, 1.466, 11.772], [1.799, 8.179, 11.14], [0.936, 8.697, 16.421], [7.198, 2.816, 15.27], [4.313, 3.653, 17.249], [0.428, 2.476, 18.836]]}, "run_times": ["melt and quench of 2 cells with the learned potential PET-MAD, 64 runs (180 atoms): 2,387 to 5,662 s each on 4 vCPUs (AMD EPYC, Intel Xeon).", "r²SCAN relaxation, 128 runs (180 atoms): 97 to 650 s each on 16 vCPUs (AMD EPYC, Intel Xeon).", "HSE06 single point, 4 runs (180 atoms): 464 to 600 s each on 16 vCPUs (AMD EPYC)."]}